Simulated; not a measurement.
{"formula": "Y2CoPd", "space_group": "P4/mmm", "property": "relaxed structure and formation energy", "method": {"name": "r²SCAN", "program": "dft", "known_error": "On magnetic metals in our tests, it missed measured formation enthalpies by 0.08 eV per atom and volumes by 2% on average. Its competing phases and elements may have used any of our builds. Put on one zero, their energies agreed within 0.13 meV per atom in nine of ten, but about one magnetic run in fifty ended in another state."}, "notes": ["A learned potential took the relaxation's first steps, and DFT finished it. No distortion of lower symmetry was looked for, except any that an order of spins or orbitals brings, so the crystal may be unstable against one.", "The hull is built from a list of measured and predicted phases of these elements, in the same method. Most of those were relaxed by a learned potential and then loosely by DFT, which in a few left the potential's cell as it was.", "In our tests the cohesive energies of 22 transition metals missed by 0.4 eV per atom on average, and a compound carries its elements' errors in proportion.", "The states at the Fermi level are averaged over about 0.1 eV.", "The formation energy is relative to hcp Y (ferromagnetic in r²SCAN, unlike the real metal; the moments lower that metal by about 40 meV per Y atom), ferromagnetic fcc Co (lower in r²SCAN than its usual form) and fcc Pd (ferromagnetic in r²SCAN, unlike the real metal; the moments lower that metal by about 10 meV per Pd atom).", "r²SCAN puts the magnetic metals Cr, Fe and Co too low in energy beside many of their compounds, so one that has been made can seem unstable, most of all where that element is among its competing phases. In our tests, the formation energies of CoSb, Co₂P, Zr₂Co, HfCo₂, FeGe, FeSi and Cr₃Si lay about 0.1 to 0.2 eV per atom above measured ones, but those of Pt's alloys with Cr or Fe (CrPt₃, FePt, FePt₃ and Fe₃Pt) lay about as far below.", "r²SCAN can give a metal moments that are too large, or that the real one lacks, and can choose the wrong order."], "structure": {"cell": {"a": 3.456, "c": 6.86}, "sites": [["Y", "2g", 0, 0, 0.2416], ["Co", "1c", 0.5, 0.5, 0], ["Pd", "1d", 0.5, 0.5, 0.5]], "relaxed_in": "r²SCAN", "before_relaxation": {"source": "a calculated one from the Alexandria database", "space_group": "P4/mmm", "cell": {"a": 3.415, "c": 6.942}, "sites": [["Y", "2g", 0, 0, 0.2378], ["Co", "1c", 0.5, 0.5, 0], ["Pd", "1d", 0.5, 0.5, 0.5]]}}, "values": {"formation_energy_eV_per_atom": -0.513, "energy_above_hull_meV_per_atom": 5, "cohesive_energy_eV_per_atom": 4.78, "band_gap_eV": 0.0, "states_at_fermi_level_per_eV_per_atom": 0.45, "unenhanced_sommerfeld_coefficient_mJ_per_K2_per_mol_of_atoms": 1.06, "density_g_per_cm3": 6.95, "volume_Å3_per_atom": 20.49, "magnetic_order": "ferromagnetic", "kind_of_order_is_decided_in_this_method": true, "net_moment_μB_per_formula_unit": 0.87, "dimensions_of_bonding": 3, "is_polar": false, "nearest_neighbours_Å": {"Y–Co": 2.95, "Y–Pd": 3.02}, "neighbours": {"Y": "4 Co at 2.95 Å, 4 Pd at 3.02 Å and 6 Y (1 at 3.32, 4 at 3.46 and 1 at 3.55 Å)", "Co": "8 Y at 2.95 Å and 2 Pd at 3.43 Å", "Pd": "8 Y at 3.02 Å, 2 Co at 3.43 Å and 4 Pd at 3.46 Å"}, "shortest_distances_of_other_pairs_Å": {"Co–Co": 3.46}, "lowest_mixture_of_other_formulas": [{"formula": "YCo", "space_group": "R-3m", "share_of_atoms": 0.5, "formation_energy_eV_per_atom": -0.116, "structure_is_from": "the Materials Project"}, {"formula": "YPd", "space_group": "Cmcm", "share_of_atoms": 0.5, "formation_energy_eV_per_atom": -0.921, "structure_is_from": "the Materials Project"}], "energy_above_that_mixture_meV_per_atom": 5}, "notes_on_the_results": {"notes": ["Another structure of this formula, one built by analogy with a form of Y₂IrPd, in space group Fm-3m, lies 48 meV per atom above the crystal."]}, "run_times": {"relaxation_and_ground_state": ["The learned potential PET-OMat, first guess at the structure, which DFT may not use (4 atoms): 10 s on 4 vCPUs (AMD EPYC).", "r²SCAN single point, 13 runs: from 4 s (4 atoms, 384 k-points, light settings) to 28 s (8 atoms, 600 k-points, spin-polarised) on 4 vCPUs (AMD EPYC), summing to 2.4 min.", "r²SCAN single point (16 atoms, 784 k-points, spin-polarised): 62 s on 16 vCPUs (AMD EPYC).", "r²SCAN relaxation (4 atoms, 486 k-points, spin-polarised, 5 steps): 14 s on 4 vCPUs (AMD EPYC).", "r²SCAN relaxation, 5 runs (spin-polarised): from 16 s (4 atoms, 2,560 k-points, 4 steps) to 30 s (16 atoms, 128 k-points, 4 steps) on 16 vCPUs (AMD EPYC), summing to 1.7 min.", "r²SCAN single point with band energies (4 atoms, 3,136 k-points, bands at 256 k-points, spin-polarised): 18 s on 16 vCPUs (AMD EPYC).", "Together these used 59 vCPU-minutes."]}}